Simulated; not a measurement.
{"formula": "Rb3PbNi2F9", "space_group": "P-3m1", "property": "altermagnetism and spin splitting", "method": {"name": "r²SCAN+U (U = 2.4 eV on Ni)", "program": "dft", "known_error": "Its classing of a given order agreed with a second analysis for all 137 antiferromagnets in our tests, so it is as sure as the calculated order and structure."}, "notes": ["The values leave out spin–orbit coupling.", "The remaining notes are on the crystal's structure and ground state.", "In our tests on five chlorides and bromides, the gap in r²SCAN with a U was up to 1.5 eV too narrow. We have tested no fluoride, whose gap may be several eV too narrow.", "With spin–orbit coupling a gap in r²SCAN+U is usually too narrow, so it needn't be nearer the real one than the gap without.", "r²SCAN+U can choose the wrong magnetic order, or give one to a crystal that really has none."], "structure": {"cell": {"a": 6.015, "c": 7.61}, "sites": [["Rb", "1a", 0, 0, 0], ["Rb", "2d", "1/3", "2/3", 0.3102], ["Pb", "1b", 0, 0, 0.5], ["Ni", "2d", "1/3", "2/3", 0.8521], ["F", "3e", 0.5, 0, 0], ["F", "6i", 0.1795, 0.8205, 0.6966]], "relaxed_in": "r²SCAN+U (U = 2.4 eV on Ni)", "starting_structure": "a calculated one from the Alexandria database"}, "values": {"is_altermagnet": false, "largest_spin_moment_within_a_sphere_μB": 1.74}, "ground_state": {"method": "r²SCAN+U", "program": "dft", "energy_above_hull_meV_per_atom": 24, "magnetic_order": "antiferromagnetic"}, "notes_on_the_results": {"notes": ["In the calculated order, spins are opposed in all of the Ni–Ni pairs at 4.14 Å. The real crystal's pattern can be another.", "It isn't an altermagnet, since an inversion takes one spin's atoms to the other's, which makes the two spins' bands the same at every k-point. None of the orders that were searched is one."]}}